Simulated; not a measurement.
{"formula": "La3MnIn3Ge2", "space_group": "P-62m", "property": "relaxed structure and formation energy", "method": {"name": "r²SCAN", "program": "dft", "known_error": "On magnetic metals in our tests, it missed measured formation enthalpies by 0.08 eV per atom and volumes by 2% on average. Its competing phases and elements may have used any of our builds. Put on one zero, their energies agreed within 0.13 meV per atom in nine of ten, but about one magnetic run in fifty ended in another state."}, "notes": ["A learned potential took the relaxation's first steps, and DFT finished it. No distortion of lower symmetry was looked for, except any that an order of spins or orbitals brings, so the crystal may be unstable against one.", "The hull is built from a list of measured and predicted phases of these elements, in the same method. Most of those were relaxed by a learned potential and then loosely by DFT, which in a few left the potential's cell as it was.", "In our tests the cohesive energies of 22 transition metals missed by 0.4 eV per atom on average, and a compound carries its elements' errors in proportion.", "The states at the Fermi level are averaged over about 0.1 eV.", "Our list of phases has no other structure of this formula, so none was compared.", "r²SCAN can give a metal moments that are too large, or that the real one lacks, and can choose the wrong order."], "structure": {"cell": {"a": 7.649, "c": 4.473}, "sites": [["La", "3f", 0.4093, 0, 0], ["Mn", "1a", 0, 0, 0], ["In", "3g", 0.7586, 0, 0.5], ["Ge", "2d", "1/3", "2/3", 0.5]], "relaxed_in": "r²SCAN", "before_relaxation": {"source": "a calculated one from the Alexandria database", "space_group": "P-62m", "cell": {"a": 7.623, "c": 4.494}, "sites": [["La", "3f", 0.4095, 0, 0], ["Mn", "1a", 0, 0, 0], ["In", "3g", 0.7599, 0, 0.5], ["Ge", "2d", "1/3", "2/3", 0.5]]}}, "values": {"formation_energy_eV_per_atom": -0.707, "energy_above_hull_meV_per_atom": 24, "cohesive_energy_eV_per_atom": 4.04, "band_gap_eV": 0.0, "states_at_fermi_level_per_eV_per_atom": 0.35, "unenhanced_sommerfeld_coefficient_mJ_per_K2_per_mol_of_atoms": 0.82, "density_g_per_cm3": 7.04, "volume_Å3_per_atom": 25.18, "magnetic_order": "antiferromagnetic", "kind_of_order_is_decided_in_this_method": true, "net_moment_μB_per_formula_unit": 0.0, "dimensions_of_bonding": 3, "is_polar": false, "nearest_neighbours_Å": {"Mn–In": 2.9, "In–Ge": 2.96, "La–Mn": 3.13}, "neighbours": {"La": "1 Mn at 3.13 Å, 4 Ge at 3.22 Å, 6 In (2 at 3.48 and 4 at 3.53 Å) and 4 La at 4.01 Å", "Mn": "6 In at 2.90 Å and 3 La at 3.13 Å", "In": "2 Mn at 2.90 Å, 2 Ge at 2.96 Å, 2 In at 3.20 Å and 6 La (2 at 3.48 and 4 at 3.53 Å)", "Ge": "3 In at 2.96 Å and 6 La at 3.22 Å"}, "lowest_mixture_of_other_formulas": [{"formula": "LaIn2", "space_group": "Imma", "share_of_atoms": 0.452, "formation_energy_eV_per_atom": -0.67, "structure_is_from": "the Materials Project"}, {"formula": "LaMn2Ge2", "space_group": "I4/mmm", "share_of_atoms": 0.278, "formation_energy_eV_per_atom": -0.653, "structure_is_from": "the Materials Project"}, {"formula": "La2InGe2", "space_group": "P4/mbm", "share_of_atoms": 0.159, "formation_energy_eV_per_atom": -0.868, "structure_is_from": "the Materials Project"}, {"formula": "La4Ge3", "space_group": "I-43d", "share_of_atoms": 0.111, "formation_energy_eV_per_atom": -0.974, "structure_is_by_analogy": true}], "energy_above_that_mixture_meV_per_atom": 24}, "notes_on_the_results": {"notes": ["The formation energy is relative to double hcp La, antiferromagnetic δ-Mn (lower in r²SCAN than its usual form), tetragonal In and diamond Ge."]}, "run_times": {"relaxation_and_ground_state": ["The learned potential PET-OMat, first guess at the structure, which DFT may not use (9 atoms): 10 s on 4 vCPUs (AMD EPYC).", "r²SCAN single point, 6 runs (9 atoms, spin-polarised): from 13 s (45 k-points) to 38 s (539 k-points) on 4 vCPUs, summing to 2.3 min.", "r²SCAN single point, 4 runs (18 atoms, spin-polarised): from 11 s (5×5×5 k-mesh, light settings) to 39 s (294 k-points) on 16 vCPUs (AMD EPYC), summing to 1.7 min.", "r²SCAN relaxation, 2 runs (spin-polarised, 5 steps): 15 s (9 atoms, 225 k-points) and 25 s (18 atoms, 100 k-points) on 16 vCPUs (AMD EPYC).", "r²SCAN single point with band energies (18 atoms, 294 k-points, bands at 72 k-points, spin-polarised): 76 s on 16 vCPUs (AMD EPYC).", "Together these used 68 vCPU-minutes."]}}